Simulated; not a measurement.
{"formula": "Rb2SrBe2H8", "space_group": "R-3m", "property": "refractive index and optical absorption", "method": {"name": "r²SCAN+rVV10 by independent particles, moved to HSE06's gap, without excitons, local fields, phonons or spin–orbit coupling", "program": "dft", "known_error": "In our tests on 54 crystals with direct gaps over 1.2 eV, it missed the refractive index measured below the gap by 3% on average, while Abbe numbers were about a quarter too high, and absorption near the edge was often only half the measured."}, "notes": ["Coordinates of k are in the reciprocal axes of the conventional cell.", "The remaining notes are on the crystal's structure and ground state.", "The gap in r²SCAN+rVV10 is typically 20 to 30% too narrow, by our tests."], "structure": {"cell": {"a": 5.243, "c": 21.766}, "sites": [["Rb", "6c", 0, 0, 0.2038], ["Sr", "3a", 0, 0, 0], ["Be", "6c", 0, 0, 0.3979], ["H", "6c", 0, 0, 0.3315], ["H", "18h", 0.1509, 0.8491, 0.5795]], "relaxed_in": "r²SCAN+rVV10", "starting_structure": "a calculated one, made by putting other elements into a structure from the Materials Project or the Crystallography Open Database and relaxing it with the learned potential PET-OMat"}, "values": {"refractive_index_at_long_wavelengths": 1.74, "electronic_permittivity": 3.03, "refractive_index_at_589_nm": 1.78, "refractive_index_at_589_nm_by_polarisation": {"across c": 1.78, "along c": 1.76}, "birefringence_at_long_wavelengths": 0.019, "birefringence_at_589_nm": 0.024, "abbe_number": 29, "onset_of_direct_absorption_at_1_per_μm_eV": 5.66, "onset_above_band_gap_eV": 0.26, "onset_of_direct_absorption_at_10_per_μm_eV": 5.69, "direct_absorption_at_589_nm_per_μm": 0, "efficiency_of_an_ideal_solar_cell_0.5_μm_thick_by_direct_absorption_percent": 0.0}, "ground_state": {"method": "r²SCAN+rVV10", "program": "dft", "energy_above_hull_meV_per_atom": 31, "magnetic_order": "none"}, "notes_on_the_results": {"notes": ["Every transition is moved up by 0.68 eV, which makes the least direct gap 5.66 eV, as in HSE06. The band gap in HSE06 is 5.40 eV, and without phonons nothing is absorbed between the two.", "The transition across r²SCAN+rVV10's least direct gap, at a point near k = (0, 0.04, 1.13), is allowed: its Kane energy 2|p|²/m is 2.00 eV, as a mean over polarisations (3.0 across c and 0.00 along c). Another strong transition lies only 0.05 eV higher, and isn't counted.", "The polarisations' onsets lie close together: their spread, from where one reaches 1 per μm to where all do, is 0.07 eV.", "Up to 13 eV, the mean ε₂, smoothed by 0.1 eV, has peaks of 4.6 at 6.0 eV, 3.5 at 7.4 eV and 4.6 at 9.2 eV.", "The onsets share the error of HSE06's gap. In our tests on crystals other than halides to which it gave 4 to 6 eV, HSE06 missed 14 measured band gaps by 0.4 eV on average, nearly always too narrow, and 28 edges of absorption by as much, either way."]}, "run_times": {"this_property": ["HSE06 single point with band energies (13 atoms, 36 k-points, bands at 4 k-points): 7 s on 16 vCPUs (AMD EPYC).", "r²SCAN+rVV10 single point with independent-particle optics (13 atoms, 108 k-points, 64 bands, k·p interpolation between the k-points): 43 s on 4 vCPUs (Intel Xeon).", "r²SCAN+rVV10 single point with independent-particle optics (13 atoms, 108 k-points, 1 k-point for the optics, 30 empty bands): 26 s on 4 vCPUs (Intel Xeon).", "Together these used 6.5 vCPU-minutes."]}}